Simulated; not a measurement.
{"series": "Rh(CH2CHCH2)(CO)2* → Rh(CO)2* + CH2CHCH2* on RhAl(110)", "what_changes": "the layer that covers the face", "about": "These values are gathered from the members' own records, and the series may have further members that aren't given here. A pair of members is compared in the methods that have both. The methods disagree on it if two put it in opposite orders, each by more than any stated margin, and it's otherwise too close to tell if one is within that margin. Signs are counted likewise. A percentage is null where the mean size is within the margin. Agreement between methods doesn't show that they're right.", "quantities": [{"quantity": "the top above the free molecule, in eV", "methods_and_checks": ["Plane-wave PAW DFT. rev-vdW-DF2 made the structures and vibrations, from starts that learned potentials proposed, and r²SCAN+rVV10, optB88-vdW and RPBE are single points on those structures. optB88-vdW is close kin to rev-vdW-DF2, so their agreement shows little. RPBE has no dispersion, so it binds large fragments too weakly, to the slab and to each other. A star marks what is adsorbed. Energies are electronic, with no zero-point energy unless they say so. PET-MAD ran with D3 dispersion. A covered cell keeps its whole layer, and no barrier to getting through that is counted. Against 15 barriers of small molecules on Ru, Rh, Ir and NiAl, derived from measurements (three are those of functionals that match molecular beams, one of them RPBE), the mean absolute error was 0.41 eV (46% of the mean size) in rev-vdW-DF2, 0.50 (55%) in r²SCAN+rVV10, 0.35 (39%) in optB88-vdW and 0.16 (18%) in RPBE. On average rev-vdW-DF2 put the 7 from the gas 0.56 eV (77%) too low, the 5 splittings on the surface 0.29 eV (31%) too low and the 3 recombinations 0.28 eV (22%) too high. In rev-vdW-DF2, 29 differences between them of over 0.2 eV (0.87 on average) were 58% off, and 86% had the right sign. So rev-vdW-DF2 missed our pass mark (0.2 eV and 25%, with differences under 50% off and 85% right in sign). RPBE met it. Trends between faces are barely tested. No measured case had a halogen, a precursor or a large ligand, or was on Mo or a silicide. That check is of clean faces. Among spectators only two values were checked, water's binding among O on Ru and CO's barrier to burning among O on Rh (with 0.44 of a layer, against the measured 0.5), and the mean absolute error was 0.18 eV (20% of the mean size) in rev-vdW-DF2, 0.33 (37%) in r²SCAN+rVV10, 0.18 (21%) in optB88-vdW and 0.27 (30%) in RPBE. These are too few for a pass."], "members": [{"member": "none", "rev-vdW-DF2": -2.42, "r²SCAN+rVV10": -2.82, "optB88-vdW": -2.38, "RPBE": -0.69}, {"member": "CH2CHCH2*, 2 in the cell, or 2.0 a nm²", "note": "The saddle's mode hardly changes the reacting Rh–C distance, so it's mainly another motion, such as a turn, a slide or an approach to the slab. Its own record lists doubts.", "rev-vdW-DF2": -2.13, "r²SCAN+rVV10": -2.59, "optB88-vdW": -2.11, "RPBE": 0.18}, {"member": "CH3CH(CH2)CH3*, 2 in the cell, or 2.0 a nm² (CH3CH(CH2)CH3 is isobutyl, C4H9)", "note": "Its own record lists doubts. ", "rev-vdW-DF2": -2.46, "r²SCAN+rVV10": -2.85, "optB88-vdW": -2.58, "RPBE": -0.31}, {"member": "C2H5*, 4 in the cell, or 4.0 a nm²", "note": "Its own record lists doubts.", "rev-vdW-DF2": -0.97, "r²SCAN+rVV10": -1.39, "optB88-vdW": -0.96, "RPBE": 1.73}, {"member": "CH3*, 6 in the cell, or 5.9 a nm²", "note": "The saddle's mode hardly changes the reacting Rh–C distance, so it's mainly another motion, such as a turn, a slide or an approach to the slab. Its own record lists doubts. ", "rev-vdW-DF2": -0.32, "r²SCAN+rVV10": -0.73, "optB88-vdW": -0.33, "RPBE": 2.32}, {"member": "H*, 8 in the cell, or 7.9 a nm²", "note": "Its own record lists doubts. ", "rev-vdW-DF2": -0.35, "r²SCAN+rVV10": -0.51, "optB88-vdW": -0.51, "RPBE": 1.15}, {"member": "Al*, 16 in the cell, or 15.8 a nm²", "note": "The saddle's mode hardly changes the reacting Rh–C distance, so it's mainly another motion, such as a turn, a slide or an approach to the slab. Its own record lists doubts.", "rev-vdW-DF2": -1.77, "r²SCAN+rVV10": -1.81, "optB88-vdW": -1.96, "RPBE": -0.36}, {"member": "Rh*, 16 in the cell, or 15.8 a nm²", "note": "The saddle's mode hardly changes the reacting Rh–C distance, so it's mainly another motion, such as a turn, a slide or an approach to the slab. Its own record lists doubts.", "rev-vdW-DF2": -2.4, "r²SCAN+rVV10": -2.87, "optB88-vdW": -2.33, "RPBE": -0.34}], "agreement": {"margin": 0.05, "all methods but RPBE": {"on_each_member's_sign": {"agree": 8, "disagree": 0}, "on_each_pair's_order": {"agree": 24, "disagree": 1, "too_close_to_tell": 3}}, "all methods": {"on_each_member's_sign": {"agree": 4, "disagree": 4}, "on_each_pair's_order": {"agree": 20, "disagree": 4, "too_close_to_tell": 4}}, "r²SCAN+rVV10 against rev-vdW-DF2": {"on_each_member's_sign": {"agree": 8, "disagree": 0}, "on_each_pair's_order": {"agree": 24, "disagree": 0, "too_close_to_tell": 4}, "mean_difference": -0.344, "mean_absolute_difference_as_percent_of_the_mean_size": 21.5, "mean_absolute_difference_in_changes_between_members_as_percent_of_their_mean_size": 15.4}, "optB88-vdW against rev-vdW-DF2": {"on_each_member's_sign": {"agree": 8, "disagree": 0}, "on_each_pair's_order": {"agree": 25, "disagree": 0, "too_close_to_tell": 3}, "mean_difference": -0.0425, "mean_absolute_difference_as_percent_of_the_mean_size": 4.8, "mean_absolute_difference_in_changes_between_members_as_percent_of_their_mean_size": 10.9}, "RPBE against rev-vdW-DF2": {"on_each_member's_sign": {"agree": 4, "disagree": 4}, "on_each_pair's_order": {"agree": 20, "disagree": 2, "too_close_to_tell": 6}, "mean_difference": 2.06, "mean_absolute_difference_as_percent_of_the_mean_size": 128.7, "mean_absolute_difference_in_changes_between_members_as_percent_of_their_mean_size": 55.2}}}]}